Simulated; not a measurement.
{"property": "XPS core-level shifts at a defect", "host": "orthorhombic Si₂N₂O", "formula": "Si2N2O", "space_group": "Cmc2_1", "defect": "F on a site of O next to a vacancy of N", "symbol": "F_O–v_N(-2)", "charge": -2, "series": ["Core-level shifts of F in orthorhombic Si₂N₂O", "Core-level shifts of the host's atoms around a guest on a site of O next to a vacancy of N in orthorhombic Si₂N₂O"], "method": "Every value is calculated by DFT, and not measured, in the plane-wave PAW program VASP 6.6.1. The cell has 160 sites, on a lattice from r²SCAN in our DFT code, with one mean-value k-point, a cutoff of 410 eV and the PAW files F, N, O and Si_GW. The start is the lowest state of this charge in an earlier search of many sites, shapes and spins, in r²SCAN and HSE06. Its relaxation is in the meta-GGA r²SCAN, as a closed shell. That state's bonds, charges and core levels are used to choose at most three atoms, within 5.5 Å of the defect. On that structure, r²SCAN, the screened hybrid HSE06 and the GGA PBEsol give each one's binding energy as the difference of two total energies (ΔSCF), without and with a whole core hole. Its electron leaves the cell, the valence electrons relax, and the atoms and the other core electrons are held. The hole has no spin, and there is no spin–orbit coupling. Such an energy holds a constant of the PAW file, so only its shift is given, from a reference in the same supercell. Our own code aligns each cell with the perfect one by its far atoms' core levels, and takes out the potential of a charged defect's images, as Kumagai and Oba's point charges (Phys. Rev. B 89, 195205) in the crystal's calculated static permittivity. Bader charges are from critic2, with the smooth valence density summed in the whole density's basins, so they can differ from all-electron ones. The warm-ups start from neutral atoms' density, which in a charged cell draws a harmless warning from VASP's mixer (BRMIX).", "definitions": "A positive shift is to a higher binding energy. It's that between two peaks of one sample, with one Fermi level, in the limit of few defects. A defect that moves the Fermi level also moves all the peaks together, which isn't counted. A charged defect's own potential is counted, with no screening by free carriers or by a nearby defect of the other sign. The initial-state part is from the Kohn–Sham core level in the ground state, and the screening part is the rest, which is negative where the electrons screen the hole better than at the reference. The final state is the one that an SCF with a closed shell reached, and there are no satellites, widths or intensities. Few atoms lie beside a dilute defect, so a shift doesn't show that its peak could be seen. A small v is a vacancy.", "lab_check": "This method missed its lab check, whose mark was a mean miss of 25%. On 36 shifts of a host's atom with one or two known bonds changed, r²SCAN's mean miss was 0.63 eV, or 56% of the measured shifts' mean size (59% in HSE06 and 52% in PBEsol). Of the 34 that were measured at 0.3 eV or more, it gave 33 the right sign and 1 almost no shift, but it gave the smaller shift of Si–H in silicon the wrong sign. All are lines of O, C, Si, Ge or As, so no metal's line was checked, and none was measured at a lone defect in a bulk crystal. They are of the same bond at a surface, at an interface or in a film, where its strain, screening and charge differ. Our shift was too large in 13 of the 14 where our defect was charged (mostly O–H), and too small in 15 of the 22 where it was neutral. On 6 shifts between two forms of a guest, mostly in heavily doped or implanted samples, r²SCAN's mean miss was 2.55 eV (89%), with every sign right. Most of that miss is from two shifts in SiO₂ between forms of opposite charge, which it made about 2.5 times too large.", "known_error": "In our tests in r²SCAN, a cell about twice as large moved 35 shifts at 16 charged defects by a mean 0.02 eV (1.5% of their mean size) and at most 0.08, and 12 shifts at 6 neutral ones by a mean 0.04 eV (6%) and at most 0.15, at a deep defect in silicon. A cutoff of 600 eV with harder PAW files for the light elements moved 20 shifts by a mean 0.01 eV (0.7%). Like atoms' core levels in the perfect cells differ by up to 0.04 eV, and mostly by under 0.01, so a shift of under 0.1 eV means little. Searching 61 defects again, with three times the random moves, found a lower state at 7 of their 183 stable charges (4%).", "notes": ["In our tests on a few gas molecules, the frozen core of this PAW file for Si made Si 2p shifts about 10% larger than all-electron ΔSCF's in PySCF with bonds to F or Cl, and about 20% with bonds to O."], "lines": [{"line": "F 1s", "atom": "F1", "which": "the defect's own F", "neighbours_in_r²SCAN": "1 Si at 1.71 Å", "Bader_charge_in_r²SCAN_e": -0.89, "against": "the line of F_O(+1) in the same crystal", "shift_eV": {"r²SCAN": -6.03, "HSE06": -6.07, "PBEsol": -5.8}, "agreement_between_methods": "The three methods agree on the sign. They span 0.27 eV, or 5% of their mean size.", "parts_in_r²SCAN_eV": {"initial_state": -5.65, "screening": -0.38}, "alignment_and_images_included_in_r²SCAN_eV": -1.6, "reference_sites_in_r²SCAN": [{"neighbours": "2 Si at 1.79 Å", "Bader_charge_e": -0.92}]}, {"line": "Si 2p", "atom": "Si2", "which": "the Si whose bonds the defect changes most, or one of several such, which is on or near a site of its own, 1.1 Å from the nearest part of the defect", "neighbours_in_r²SCAN": "1 F at 1.71 Å, 2 N at 1.89 to 1.91 Å and 2 Si at 2.48 to 2.51 Å", "Bader_charge_in_r²SCAN_e": 1.86, "against": "the line of Si in the perfect crystal", "shift_eV": {"r²SCAN": -2.85, "HSE06": -2.76, "PBEsol": -2.67}, "agreement_between_methods": "The three methods agree on the sign. They span 0.18 eV, or 7% of their mean size.", "parts_in_r²SCAN_eV": {"initial_state": -2.11, "screening": -0.74}, "alignment_and_images_included_in_r²SCAN_eV": -1.07, "reference_sites_in_r²SCAN": [{"neighbours": "1 O at 1.63 Å and 3 N at 1.72 to 1.73 Å", "Bader_charge_e": 3.13}]}, {"line": "N 1s", "atom": "N6", "which": "of the N at and around the defect, the one with the largest initial-state shift, which is on or near a site of its own, 2.5 Å from the nearest part of the defect", "neighbours_in_r²SCAN": "3 Si at 1.68 to 1.91 Å", "Bader_charge_in_r²SCAN_e": -2.28, "against": "the line of N in the perfect crystal", "shift_eV": {"r²SCAN": -2.3, "HSE06": -2.31, "PBEsol": -2.23}, "agreement_between_methods": "The three methods agree on the sign. They span 0.08 eV, or 4% of their mean size.", "parts_in_r²SCAN_eV": {"initial_state": -2.03, "screening": -0.27}, "alignment_and_images_included_in_r²SCAN_eV": -1.04, "reference_sites_in_r²SCAN": [{"neighbours": "3 Si at 1.72 to 1.73 Å", "Bader_charge_e": -2.31}]}], "structure_in_r²SCAN": {"shape": "One F lies between the sites, with 1 Si at 1.71 Å. A 3-fold site of N is empty, 3.82 Å from the F. A 2-fold site of O is empty, 1.61 Å from the F. The two empty sites are 2.72 Å apart. Of the host's other atoms, these have drawn together: Si–Si from 3.14 to 2.48 Å.", "largest_force_eV_per_Å": 0.02, "triplet_above_the_closed_shell_at_this_structure_and_k_point_eV": 2.09, "nearest_and_most_shifted_atoms": {"columns": "atom, x, y and z (Å from the defect's middle), Bader charge (e), and initial-state shift (eV; F 1s, N 1s, O 1s and Si 2p) from its own site in the perfect crystal, or for one of the defect's own atoms from its reference", "rows": ["F1 0.398 1.640 -0.383 -0.89 -5.65", "Si2 -0.285 0.087 -0.141 +1.86 -2.11", "Si3 -0.797 -1.648 1.602 +2.05 -1.63", "Si4 2.161 -0.262 -0.357 +1.92 -2.19", "Si5 -2.034 -2.956 -0.145 +2.10 -1.68", "N6 -1.828 1.043 0.452 -2.28 -2.03", "N7 -1.002 -0.315 -1.844 -2.27 -1.22", "O8 0.708 -2.210 2.108 -1.64 -1.50", "N9 3.183 1.001 0.429 -2.30 -1.20", "O10 -3.655 -2.634 -0.033 -1.65 -1.10", "Si11 -2.137 2.537 -0.283 +3.12 -1.42", "N12 -1.271 -0.378 2.809 -2.29 -1.55", "N13 -1.665 -3.101 -1.876 -2.30 -1.03", "N14 -1.716 -3.083 2.781 -2.24 -1.84", "N15 2.787 -1.733 0.416 -2.32 -1.45", "O16 0.760 3.340 -2.556 -1.64 -1.06", "Si17 -2.156 0.899 2.095 +3.12 -1.66"]}, "references": {"F_O(+1)": "One F lies on a 2-fold site of O, with 2 Si at 1.79 Å."}, "primitive_cell_Å": ["0.0000 0.0000 4.8559", "4.4423 2.7505 0.0000", "-4.4423 2.7505 0.0000"], "supercell_matrix": [[-2, 2, 1], [-2, -2, -1], [0, -2, 1]], "nearest_image_Å": 13.5}, "run_times": ["r²SCAN relaxation in VASP, with core levels and a triplet's single point, 2 runs (159 to 160 atoms): 799 to 1,310 s each on 16 vCPUs (AMD EPYC).", "r²SCAN relaxation of the perfect cell in VASP, with core levels (160 atoms): 292 s on 16 vCPUs (AMD EPYC).", "r²SCAN single point in VASP, and its Bader charges in critic2, 3 runs (159 to 160 atoms): 306 to 421 s each on 16 vCPUs (AMD EPYC).", "r²SCAN single points without a core hole and with each, in VASP, from a semilocal warm-up, 4 runs (159 to 160 atoms): 512 to 745 s each on 16 vCPUs (AMD EPYC).", "HSE06 single point without a core hole, in VASP, from a semilocal warm-up, 3 runs (159 to 160 atoms): 704 to 838 s each on 16 vCPUs (AMD EPYC).", "HSE06 single point with a core hole, in VASP, from a semilocal warm-up, 6 runs (159 to 160 atoms): 675 to 1,007 s each on 16 vCPUs (AMD EPYC, Intel Xeon).", "PBEsol single points without a core hole and with each, in VASP, from a semilocal warm-up, 4 runs (159 to 160 atoms): 149 to 689 s each on 16 vCPUs (AMD EPYC).", "PBEsol single point without a core hole, in VASP, from a semilocal warm-up (160 atoms): 70 s on 16 vCPUs (AMD EPYC)."]}